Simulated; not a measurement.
{"formula": "RbBaHgBi", "space_group": "F-43m", "property": "relaxed structure and formation energy", "method": {"name": "r²SCAN+rVV10", "program": "dft"}, "notes": ["A learned potential took the relaxation's first steps, and DFT finished it. No distortion of lower symmetry was looked for, except any that an order of spins or orbitals brings, so the crystal may be unstable against one.", "The values with spin–orbit coupling rest on a further run, with no atom moved. All the others leave it out.", "The hull is built from a list of measured and predicted phases of these elements, in the same method. Most of those were relaxed by a learned potential and then loosely by DFT, which in a few left the potential's cell as it was.", "Without spin–orbit coupling, which lowers free atoms of Tl, Pb, Bi and Po, the cohesive energy is too high.", "Our list of phases has no other structure of this formula, so none was compared.", "Its two gaps alone don't show whether spin–orbit coupling has inverted the bands.", "Without spin–orbit coupling, the gap in r²SCAN+rVV10 of a compound of Pb, Bi or Po can be far wider than the real one, as it is in PbTe and Bi₂Te₃.", "With spin–orbit coupling a gap in r²SCAN+rVV10 is usually too narrow, unless the bands are inverted, so it needn't be nearer the real one than the gap without."], "structure": {"cell": {"a": 8.462}, "sites": [["Rb", "4a", 0, 0, 0], ["Ba", "4b", 0.5, 0.5, 0.5], ["Hg", "4c", 0.25, 0.25, 0.25], ["Bi", "4d", 0.75, 0.75, 0.75]], "relaxed_in": "r²SCAN+rVV10", "before_relaxation": {"source": "a calculated one from the Open Quantum Materials Database", "space_group": "F-43m", "cell": {"a": 8.596}, "sites": [["Rb", "4a", 0, 0, 0], ["Ba", "4b", 0.5, 0.5, 0.5], ["Hg", "4c", 0.25, 0.25, 0.25], ["Bi", "4d", 0.75, 0.75, 0.75]]}}, "values": {"formation_energy_eV_per_atom": -0.727, "energy_above_hull_meV_per_atom": 9, "cohesive_energy_eV_per_atom": 2.31, "band_gap_eV": 0.89, "gap_is_direct": false, "least_direct_gap_eV": 1.26, "density_g_per_cm3": 6.93, "volume_Å3_per_atom": 37.88, "magnetic_order": "none", "formation_energy_with_spin_orbit_eV_per_atom": -0.724, "band_gap_with_spin_orbit_eV": 0.6, "least_direct_gap_with_spin_orbit_eV": 0.66, "dimensions_of_bonding": 3, "is_polar": false, "nearest_neighbours_Å": {"Ba–Bi": 3.66, "Ba–Hg": 3.66, "Rb–Hg": 3.66}, "neighbours": {"Rb": "4 Hg at 3.66 Å, 4 Bi at 3.66 Å and 6 Ba at 4.23 Å", "Ba": "4 Hg at 3.66 Å, 4 Bi at 3.66 Å and 6 Rb at 4.23 Å", "Hg": "4 Ba at 3.66 Å and 4 Rb at 3.66 Å", "Bi": "4 Ba at 3.66 Å and 4 Rb at 3.66 Å"}, "lowest_mixture_of_other_formulas": [{"formula": "RbBaBi", "space_group": "P6_3/mmc", "share_of_atoms": 0.469, "formation_energy_eV_per_atom": -0.93, "structure_is_from": "Alexandria"}, {"formula": "Ba3Hg4Bi2", "space_group": "C2/m", "share_of_atoms": 0.281, "formation_energy_eV_per_atom": -0.764, "structure_is_from": "OQMD"}, {"formula": "Rb2Hg7", "space_group": "P-3m1", "share_of_atoms": 0.141, "formation_energy_eV_per_atom": -0.236, "structure_is_from": "the Materials Project"}, {"formula": "Rb4HgBi2", "space_group": "R-3m", "share_of_atoms": 0.109, "formation_energy_eV_per_atom": -0.476, "structure_is_from": "OQMD"}], "energy_above_that_mixture_meV_per_atom": 9}, "notes_on_the_results": {"notes": ["The formation energy is relative to bcc Rb, bcc Ba, solid Hg and rhombohedral Bi.", "No moments survive from a start with parallel spins.", "The band gap is indirect, from a point near k = (0.41, 0.41, 0.41) to a point near k = (0.44, 0, 0). The least direct gap lies at a point near k = (0.44, 0, 0). Here k is in the reciprocal axes of the conventional cell."], "on_the_method": {"known_error": "On compounds with a large volume per atom in our tests, it missed measured formation enthalpies by 0.06 eV per atom and volumes by 1.7% on average. Its competing phases and elements may have used any of our builds. Put on one zero, their energies agreed within 0.13 meV per atom in nine of ten, but about one magnetic run in fifty ended in another state."}}, "run_times": {"relaxation_and_ground_state": ["The learned potential PET-MAD, first guess at the structure, which DFT may not use (4 atoms): 8 s on 4 vCPUs (Intel Xeon).", "r²SCAN+rVV10 single point, 2 runs (4 atoms, 4×4×4 k-mesh): 4 s and 6 s (spin-polarised) on 4 vCPUs (AMD EPYC).", "r²SCAN+rVV10 relaxation, 2 runs (4 atoms, 4 steps): 5 s (4×4×4 k-mesh) and 9 s (7×7×7 k-mesh) on 4 vCPUs (AMD EPYC).", "r²SCAN+rVV10 single point with band energies, 5 runs (4 atoms, 4×4×4 k-mesh): from 5 s (bands at 18 k-points) to 7 s (bands at 34 k-points) on 4 vCPUs (AMD EPYC), summing to 29 s.", "r²SCAN+rVV10+SOC single point with band energies (4 atoms, 4×4×4 k-mesh, bands at 10 k-points): 8 s on 4 vCPUs (AMD EPYC).", "r²SCAN+rVV10+SOC single point with band energies (4 atoms, 4×4×4 k-mesh, with a search for the band edges over many further k-points): 4 s on 16 vCPUs (AMD EPYC).", "Together these used 5.7 vCPU-minutes."]}}